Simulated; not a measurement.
{"material": "Cu(111) on Ca-ended CaSnO₃(010) (orthorhombic perovskite structure)", "family": "metal films on oxides and halides", "design": {"metal": "Cu(111)", "substrate": "CaSnO3(010):Ca"}, "interface": "Cu(111) on Ca-ended CaSnO₃(010) (orthorhombic perovskite structure)", "metal_structure": "fcc", "model": "A clean film on a clean face, at 0 K. It is strained to a common cell with at least six of its atoms to a layer, and never to a smaller one or a multiple of that, even where the two lattices match, so it usually meets the face at many different sites. The work of adhesion is the work to part them, or twice the metal's surface energy if that is less. The contact angle follows from it by the Young–Dupré equation.", "method": "r²SCAN+rVV10 with PAW at 450 eV, in the DFT code. The learned potential PET-MAD searched for the face's reconstruction and the film's placing, and DFT relaxed the lowest that it found, with the ceramic's lower half held and the film's outer layers rigid. There is no dipole correction. Each material's crystal and surface energy, and an insulator's band edges, were calculated once beforehand, and aren't among this design's timed runs.", "check_against_measurements": {"summary": "The work of adhesion was compared with published wetting, mostly read at second hand (Harding 1970, Ogino 1973, Li 1992, Gladkikh 2015, and others). Nearly all is of liquid drops, whose works were divided by 0.78, the median ratio of the liquids' measured tensions to the calculated surface energies. On 46 pairs, changes were 0.73 J/m² off, against 0.84 for predicting none, but changes of substrate alone were no better than predicting none, and Fe, Co and Ni on silica came out about 1 J/m² too low. So the least change is supported only for a change of metal. A single contact angle, fitted to all pairs, does better, at 0.60. Pairs that reacted in the laboratory were left out, though some are allowed here, such as Ti on MgO. The angle was not scored, and the height and the barrier are unchecked. Three pairs that were found later, on Y₂O₃ and BaTiO₃, were missed by 0.4 to 0.6 J/m², and leave those figures nearly as they are. Only 16 of the listed crystals were compared, so the rest are unchecked, as are films of Sb, Bi and compounds.", "properties": {"work of adhesion": {"bar": "missed, with an error in a change of 0.73 J/m² where at most 0.45 was allowed, and 73% of signs right where 80% were needed", "least_change_taken_as_resolved": "0.8 J/m²"}}, "failed": {"a work of adhesion's change between two substrates": "an error in a change of 0.68 J/m², against a bar of 0.45 and 0.60 for predicting no change"}}, "known_limit": "The work to part is the strained film's, while the metal's surface energy is the unstrained one. The contact angle, the cap on the work of adhesion and any interface energy therefore mix the two, and may be biased where the strain changes the film's area by over 5%, as it does in this cell. The size of that bias wasn't calculated.", "warnings": ["This face's ending names its highest atoms, or an ionic crystal's highest cation, which needn't make up its whole outer plane.", "A barrier below about 1 eV may be no barrier at all, since r²SCAN's Fermi level stops near its own conduction edge, which lies up to 0.8 eV below HSE06's."], "work_of_adhesion_J_per_m2": 0.9, "work_to_part_J_per_m2": 0.9, "work_to_part_before_sides_relax_J_per_m2": 1.19, "work_to_part_by_PET_MAD_J_per_m2": 0.74, "given_back_as_sides_relax_J_per_m2": {"film": 0.23, "ceramic": 0.06}, "contact_angle_degrees": 121, "metal_surface_energy_J_per_m2": 1.85, "ceramic_surface_energy_mean_of_both_faces_J_per_m2": 1.57, "first_layer_above_highest_ceramic_atom_angstrom": 2.26, "first_layer_to_nearest_ceramic_atom": {"Cu–Ca": {"least_angstrom": 2.74, "mean_angstrom": 3.02, "film_atoms": 21, "film_atoms_near_the_least": 14, "near_means_within_angstrom": 0.35}, "Cu–O": {"least_angstrom": 2.13, "mean_angstrom": 2.81, "film_atoms": 21, "film_atoms_near_the_least": 8, "near_means_within_angstrom": 0.35}, "Cu–Sn": {"least_angstrom": 4.0, "mean_angstrom": 4.56, "film_atoms": 21, "film_atoms_near_the_least": 8, "near_means_within_angstrom": 0.35}}, "in_the_top_angstrom_of_a_cell_of_the_bare_face": "2 O and 2 Ca", "area_angstrom2": 124.7, "film_principal_strains": [0.068, 0.0126], "angle_as_laid_between_film_shortest_in_plane_bond_and_face_shortest_repeat_degrees": 11.7, "k_mesh": [3, 2, 1], "electron_barrier_with_HSE06_edges_eV": 0.75, "ceramic_HSE06_gap_on_its_mesh_eV": 4.28, "barrier_range_over_the_middle_atoms_eV": 0.35, "barrier_definition": "The bulk's HSE06 conduction edge, lined up on the electrostatic potential at the slab's middle atoms, less the slab's r²SCAN+rVV10 Fermi level. The range is the span of those atoms' line-ups. That span is between single sites of a thin, relaxed slab, and isn't the mean's error. In 173 test designs the innermost atoms alone moved the mean by at most about 0.25 eV.", "bulk_HSE06_and_r2SCAN_edges_seconds_on_16_CPUs": 194, "crystals": ["CaSnO₃ is indexed in Pnma, with a = 5.670 Å, b = 7.870 Å, c = 5.498 Å, as DFT relaxed it. It started from the Crystallography Open Database's entry 9015404, which PET-MAD relaxed first."], "structure_relaxed_by_PET_MAD": {"cell_angstrom": [[5.498, 5.67, 0.0], [-10.995, 11.341, 0.0], [0.0, 0.0, 33.595]], "elements": ["Ca", "Ca", "Ca", "Ca", "Ca", "Ca", "Ca", "Ca", "O", "O", "O", "O", "O", "O", "O", "O", "O", "O", "O", "O", "O", "O", "O", "O", "Sn", "Sn", "Sn", "Sn", "Sn", "Sn", "Sn", "Sn", "O", "O", "O", "O", "O", "O", "O", "O", "Ca", "Ca", "Ca", "Ca", "Ca", "Ca", "Ca", "Ca", "O", "O", "O", "O", "O", "O", "O", "O", "O", "O", "O", "O", "O", "O", "O", "O", "Sn", "Sn", "Sn", "Sn", "Sn", "Sn", "Sn", "Sn", "O", "O", "O", "O", "O", "O", "O", "O", "Ca", "Ca", "Ca", "Ca", "Ca", "Ca", "Ca", "Ca", "O", "O", "O", "O", "O", "O", "O", "O", "O", "O", "O", "O", "O", "O", "O", "O", "Sn", "Sn", "Sn", "Sn", "Sn", "Sn", "Sn", "Sn", "O", "O", "O", "O", "O", "O", "O", "O", "Ca", "Ca", "Ca", "Ca", "Ca", "Ca", "Ca", "Ca", "O", "O", "O", "O", "O", "O", "O", "O", "O", "O", "O", "O", "O", "O", "O", "O", "Sn", "Sn", "Sn", "Sn", "Sn", "Sn", "Sn", "Sn", "O", "O", "O", "O", "O", "O", "O", "O", "Cu", "Cu", "Cu", "Cu", "Cu", "Cu", "Cu", "Cu", "Cu", "Cu", "Cu", "Cu", "Cu", "Cu", "Cu", "Cu", "Cu", "Cu", "Cu", "Cu", "Cu", "Cu", "Cu", "Cu", "Cu", "Cu", "Cu", "Cu", "Cu", "Cu", "Cu", "Cu", "Cu", "Cu", "Cu", "Cu", "Cu", "Cu", "Cu", "Cu", "Cu", "Cu", "Cu", "Cu", "Cu", "Cu", "Cu", "Cu", "Cu", "Cu", "Cu", "Cu", "Cu", "Cu", "Cu", "Cu", "Cu", "Cu", "Cu", "Cu", "Cu", "Cu", "Cu", "Cu", "Cu", "Cu", "Cu", "Cu", "Cu", "Cu", "Cu", "Cu", "Cu", "Cu", "Cu", "Cu", "Cu", "Cu", "Cu", "Cu", "Cu", "Cu", "Cu", "Cu"], "positions_angstrom": [[-2.755, 5.372, 19.467], [-2.702, 10.971, 19.516], [-8.134, 11.046, 19.513], [2.821, 5.345, 19.533], [-0.012, 8.126, 19.506], [-5.484, 8.191, 19.485], [-5.535, 13.838, 19.53], [-0.149, 2.599, 19.513], [-2.377, 3.09, 19.765], [-2.226, 8.629, 19.758], [-7.654, 8.787, 19.76], [-7.797, 14.344, 19.799], [5.051, 5.957, 19.803], [-0.548, 5.822, 19.744], [-0.527, 11.61, 19.763], [-5.879, 11.501, 19.769], [1.645, 6.802, 18.193], [-3.853, 6.821, 18.126], [-3.8, 12.507, 18.192], [-9.3, 12.473, 18.136], [1.041, 9.652, 18.14], [-4.362, 9.657, 18.152], [-4.382, 15.34, 18.221], [1.086, 3.976, 18.168], [2.7, 8.502, 17.736], [-2.733, 8.483, 17.73], [-2.73, 14.192, 17.765], [2.74, 2.827, 17.761], [-0.019, 11.347, 17.741], [-5.445, 11.34, 17.737], [-5.466, 17.022, 17.78], [-0.002, 5.645, 17.735], [-1.715, 4.557, 17.342], [-1.709, 10.244, 17.364], [-7.163, 10.26, 17.348], [3.812, 4.579, 17.428], [-1.067, 1.745, 17.396], [-1.037, 7.39, 17.338], [-6.541, 7.424, 17.333], [-6.519, 13.092, 17.412], [2.822, 5.946, 15.738], [-2.703, 5.957, 15.701], [-2.668, 11.655, 15.718], [-8.195, 11.629, 15.729], [-0.058, 3.114, 15.725], [-0.066, 8.804, 15.708], [-5.548, 8.808, 15.707], [-5.555, 14.469, 15.734], [2.184, 8.262, 15.767], [-3.288, 8.284, 15.76], [-3.295, 13.982, 15.782], [2.219, 2.628, 15.779], [-4.963, 5.456, 15.763], [-4.922, 11.141, 15.766], [-10.463, 11.127, 15.789], [0.561, 5.435, 15.768], [-1.097, 1.669, 14.236], [-1.092, 7.339, 14.221], [-6.59, 7.351, 14.221], [-6.587, 13.017, 14.236], [-1.653, 4.499, 14.228], [-1.658, 10.182, 14.221], [-7.147, 10.186, 14.229], [3.847, 4.505, 14.237], [-5.506, 5.661, 13.767], [-5.499, 11.336, 13.77], [-11.002, 11.329, 13.775], [-0.004, 5.654, 13.771], [2.753, 8.487, 13.769], [-2.741, 8.494, 13.766], [-2.741, 14.172, 13.775], [2.759, 2.823, 13.772], [1.072, 9.616, 13.393], [-4.426, 9.619, 13.389], [-4.425, 15.292, 13.392], [1.075, 3.942, 13.389], [1.678, 6.777, 13.383], [-3.819, 6.78, 13.387], [-3.818, 12.46, 13.388], [-9.316, 12.45, 13.401], [-2.827, 5.364, 11.799], [-2.827, 11.034, 11.799], [-8.324, 11.034, 11.799], [2.671, 5.364, 11.799], [0.078, 8.199, 11.799], [-5.42, 8.199, 11.799], [-5.42, 13.869, 11.799], [0.078, 2.528, 11.799], [-2.176, 3.053, 11.799], [-2.176, 8.724, 11.799], [-7.674, 8.724, 11.799], [-7.674, 14.394, 11.799], [4.925, 5.888, 11.799], [-0.573, 5.888, 11.799], [-0.573, 11.559, 11.799], [-6.07, 11.559, 11.799], [1.653, 6.813, 10.271], [-3.844, 6.813, 10.271], [-3.844, 12.484, 10.271], [-9.342, 12.484, 10.271], [1.094, 9.648, 10.271], [-4.403, 9.648, 10.271], [-4.403, 15.319, 10.271], [1.094, 3.978, 10.271], [2.748, 8.496, 9.84], [-2.749, 8.496, 9.84], [-2.749, 14.166, 9.84], [-8.247, 14.166, 9.84], [-0.001, 11.331, 9.84], [-5.498, 11.331, 9.84], [-5.498, 17.002, 9.84], [-0.001, 5.661, 9.84], [-1.65, 4.507, 9.361], [-1.65, 10.178, 9.361], [-7.147, 10.178, 9.361], [3.848, 4.507, 9.361], [-1.101, 1.672, 9.36], [-1.101, 7.342, 9.36], [-6.598, 7.342, 9.36], [-6.598, 13.013, 9.36], [2.863, 5.959, 7.794], [-2.634, 5.959, 7.794], [-2.634, 11.629, 7.794], [-8.132, 11.629, 7.794], [-0.117, 3.124, 7.794], [-0.117, 8.794, 7.794], [-5.614, 8.794, 7.794], [-5.614, 14.465, 7.794], [2.163, 8.29, 7.878], [-3.335, 8.29, 7.878], [-3.335, 13.961, 7.878], [2.163, 2.62, 7.878], [-4.914, 5.455, 7.878], [-4.914, 11.125, 7.878], [-10.412, 11.125, 7.878], [0.584, 5.455, 7.878], [-1.174, 1.606, 6.255], [-1.174, 7.276, 6.255], [-6.672, 7.276, 6.255], [-6.672, 12.947, 6.255], [-1.578, 4.441, 6.255], [-1.578, 10.112, 6.255], [-7.075, 10.112, 6.255], [3.92, 4.441, 6.255], [-5.401, 5.699, 5.933], [-5.401, 11.37, 5.933], [-10.898, 11.37, 5.933], [0.097, 5.699, 5.933], [2.649, 8.534, 5.933], [-2.848, 8.534, 5.933], [-2.848, 14.205, 5.933], [2.649, 2.864, 5.933], [1.015, 9.614, 5.5], [-4.482, 9.614, 5.5], [-4.482, 15.284, 5.5], [1.015, 3.944, 5.5], [1.73, 6.779, 5.5], [-3.767, 6.779, 5.5], [-3.767, 12.449, 5.5], [-9.265, 12.449, 5.5], [-0.595, 18.884, 22.238], [-4.29, 15.131, 22.13], [-6.82, 15.64, 22.126], [-2.55, 17.087, 22.247], [-5.11, 17.522, 21.742], [-7.618, 18.082, 22.155], [-10.11, 18.647, 22.166], [-3.09, 19.514, 21.679], [-5.752, 20.04, 22.241], [-8.322, 20.469, 21.786], [-10.974, 21.034, 22.123], [-13.793, 21.637, 22.229], [-3.936, 21.868, 22.173], [-6.369, 22.532, 21.783], [-9.225, 23.0, 22.147], [-11.791, 23.381, 21.837], [-3.512, 12.691, 22.116], [-7.575, 24.994, 21.755], [-10.072, 25.459, 22.178], [-1.802, 14.566, 21.806], [0.107, 16.551, 21.683], [0.614, 17.887, 24.064], [-3.013, 14.189, 24.032], [-5.667, 14.696, 24.102], [-1.168, 16.015, 23.926], [-3.903, 16.572, 24.091], [-6.381, 17.161, 24.031], [-9.043, 17.665, 24.11], [-2.021, 18.492, 24.108], [-4.497, 18.969, 23.924], [-7.253, 19.581, 24.068], [-9.768, 20.164, 24.032], [-12.47, 20.628, 24.028], [-2.782, 20.868, 24.049], [-5.428, 21.532, 24.077], [-7.932, 21.979, 23.916], [-10.672, 22.569, 24.054], [-13.211, 23.104, 24.031], [-6.251, 23.921, 23.936], [-8.759, 24.46, 24.029], [-11.519, 24.936, 23.98], [-9.674, 26.869, 24.097], [-3.702, 11.327, 26.04], [-1.869, 13.217, 26.04], [-4.487, 13.757, 26.04], [-0.037, 15.107, 26.04], [-2.655, 15.647, 26.04], [-5.272, 16.187, 26.04], [-7.89, 16.727, 26.04], [-0.822, 17.537, 26.04], [-3.44, 18.077, 26.04], [-6.058, 18.617, 26.04], [-8.676, 19.157, 26.04], [-11.294, 19.697, 26.04], [-1.608, 19.967, 26.04], [-4.225, 20.507, 26.04], [-6.843, 21.047, 26.04], [-9.461, 21.587, 26.04], [-12.079, 22.128, 26.04], [-5.011, 22.938, 26.04], [-7.629, 23.478, 26.04], [-10.246, 24.018, 26.04], [-8.414, 25.908, 26.04], [-0.473, 18.977, 28.095], [-4.138, 15.197, 28.095], [-6.756, 15.737, 28.095], [-2.306, 17.087, 28.095], [-4.924, 17.627, 28.095], [-7.541, 18.167, 28.095], [-10.159, 18.707, 28.095], [-3.091, 19.517, 28.095], [-5.709, 20.057, 28.095], [-8.327, 20.597, 28.095], [-10.945, 21.137, 28.095], [-13.562, 21.677, 28.095], [-3.876, 21.947, 28.095], [-6.494, 22.488, 28.095], [-9.112, 23.028, 28.095], [-11.73, 23.568, 28.095], [-3.353, 12.767, 28.095], [-7.28, 24.918, 28.095], [-9.897, 25.458, 28.095], [-1.52, 14.657, 28.095], [0.312, 16.547, 28.095]]}, "structure_relaxed_by_DFT": {"cell_angstrom": [[5.498, 5.67, 0.0], [-10.995, 11.341, 0.0], [0.0, 0.0, 33.595]], "elements": ["Ca", "Ca", "Ca", "Ca", "Ca", "Ca", "Ca", "Ca", "O", "O", "O", "O", "O", "O", "O", "O", "O", "O", "O", "O", "O", "O", "O", "O", "Sn", "Sn", "Sn", "Sn", "Sn", "Sn", "Sn", "Sn", "O", "O", "O", "O", "O", "O", "O", "O", "Ca", "Ca", "Ca", "Ca", "Ca", "Ca", "Ca", "Ca", "O", "O", "O", "O", "O", "O", "O", "O", "O", "O", "O", "O", "O", "O", "O", "O", "Sn", "Sn", "Sn", "Sn", "Sn", "Sn", "Sn", "Sn", "O", "O", "O", "O", "O", "O", "O", "O", "Ca", "Ca", "Ca", "Ca", "Ca", "Ca", "Ca", "Ca", "O", "O", "O", "O", "O", "O", "O", "O", "O", "O", "O", "O", "O", "O", "O", "O", "Sn", "Sn", "Sn", "Sn", "Sn", "Sn", "Sn", "Sn", "O", "O", "O", "O", "O", "O", "O", "O", "Ca", "Ca", "Ca", "Ca", "Ca", "Ca", "Ca", "Ca", "O", "O", "O", "O", "O", "O", "O", "O", "O", "O", "O", "O", "O", "O", "O", "O", "Sn", "Sn", "Sn", "Sn", "Sn", "Sn", "Sn", "Sn", "O", "O", "O", "O", "O", "O", "O", "O", "Cu", "Cu", "Cu", "Cu", "Cu", "Cu", "Cu", "Cu", "Cu", "Cu", "Cu", "Cu", "Cu", "Cu", "Cu", "Cu", "Cu", "Cu", "Cu", "Cu", "Cu", "Cu", "Cu", "Cu", "Cu", "Cu", "Cu", "Cu", "Cu", "Cu", "Cu", "Cu", "Cu", "Cu", "Cu", "Cu", "Cu", "Cu", "Cu", "Cu", "Cu", "Cu", "Cu", "Cu", "Cu", "Cu", "Cu", "Cu", "Cu", "Cu", "Cu", "Cu", "Cu", "Cu", "Cu", "Cu", "Cu", "Cu", "Cu", "Cu", "Cu", "Cu", "Cu", "Cu", "Cu", "Cu", "Cu", "Cu", "Cu", "Cu", "Cu", "Cu", "Cu", "Cu", "Cu", "Cu", "Cu", "Cu", "Cu", "Cu", "Cu", "Cu", "Cu", "Cu"], "positions_angstrom": [[-2.766, 5.36, 19.452], [-2.7, 10.952, 19.493], [-8.134, 11.036, 19.491], [2.815, 5.317, 19.506], [-0.002, 8.115, 19.495], [-5.484, 8.169, 19.463], [-5.541, 13.822, 19.506], [-0.148, 2.571, 19.492], [-2.36, 3.092, 19.702], [-2.202, 8.631, 19.688], [-7.64, 8.787, 19.7], [-7.797, 14.325, 19.735], [5.033, 5.947, 19.735], [-0.571, 5.831, 19.685], [-0.539, 11.601, 19.685], [-5.891, 11.494, 19.715], [1.654, 6.776, 18.145], [-3.841, 6.795, 18.073], [-3.787, 12.479, 18.141], [-9.284, 12.433, 18.071], [1.025, 9.624, 18.083], [-4.375, 9.626, 18.098], [-4.402, 15.304, 18.163], [1.066, 3.946, 18.118], [2.704, 8.493, 17.712], [-2.725, 8.472, 17.704], [-2.725, 14.181, 17.741], [2.738, 2.811, 17.734], [-0.024, 11.336, 17.709], [-5.449, 11.325, 17.716], [-5.475, 17.007, 17.754], [-0.011, 5.635, 17.713], [-1.707, 4.535, 17.277], [-1.702, 10.222, 17.287], [-7.155, 10.234, 17.287], [3.815, 4.551, 17.364], [-1.079, 1.72, 17.329], [-1.049, 7.363, 17.264], [-6.552, 7.402, 17.263], [-6.532, 13.063, 17.348], [2.827, 5.957, 15.74], [-2.693, 5.968, 15.702], [-2.666, 11.666, 15.713], [-8.189, 11.638, 15.732], [-0.068, 3.123, 15.726], [-0.074, 8.815, 15.707], [-5.551, 8.817, 15.706], [-5.563, 14.477, 15.739], [2.172, 8.258, 15.739], [-3.298, 8.277, 15.73], [-3.307, 13.978, 15.753], [2.204, 2.622, 15.75], [-4.95, 5.451, 15.732], [-4.915, 11.133, 15.739], [-10.456, 11.118, 15.759], [0.57, 5.427, 15.742], [-1.089, 1.683, 14.208], [-1.082, 7.356, 14.19], [-6.582, 7.366, 14.192], [-6.579, 13.033, 14.21], [-1.662, 4.515, 14.199], [-1.667, 10.199, 14.191], [-7.157, 10.203, 14.201], [3.835, 4.521, 14.21], [-5.502, 5.667, 13.762], [-5.497, 11.342, 13.767], [-10.999, 11.333, 13.772], [0.0, 5.66, 13.769], [2.749, 8.493, 13.766], [-2.744, 8.501, 13.762], [-2.746, 14.179, 13.772], [2.754, 2.829, 13.77], [1.078, 9.629, 13.359], [-4.422, 9.632, 13.358], [-4.419, 15.306, 13.357], [1.08, 3.955, 13.355], [1.671, 6.791, 13.351], [-3.826, 6.796, 13.353], [-3.825, 12.473, 13.358], [-9.324, 12.464, 13.368], [-2.827, 5.364, 11.799], [-2.827, 11.034, 11.799], [-8.324, 11.034, 11.799], [2.671, 5.364, 11.799], [0.078, 8.199, 11.799], [-5.42, 8.199, 11.799], [-5.42, 13.869, 11.799], [0.078, 2.528, 11.799], [-2.176, 3.053, 11.799], [-2.176, 8.724, 11.799], [-7.674, 8.724, 11.799], [-7.674, 14.394, 11.799], [4.925, 5.888, 11.799], [-0.573, 5.888, 11.799], [-0.573, 11.559, 11.799], [-6.07, 11.559, 11.799], [1.653, 6.813, 10.271], [-3.844, 6.813, 10.271], [-3.844, 12.484, 10.271], [-9.342, 12.484, 10.271], [1.094, 9.648, 10.271], [-4.403, 9.648, 10.271], [-4.403, 15.319, 10.271], [1.094, 3.978, 10.271], [2.748, 8.496, 9.84], [-2.749, 8.496, 9.84], [-2.749, 14.166, 9.84], [-8.247, 14.166, 9.84], [-0.001, 11.331, 9.84], [-5.498, 11.331, 9.84], [-5.498, 17.002, 9.84], [-0.001, 5.661, 9.84], [-1.65, 4.507, 9.361], [-1.65, 10.178, 9.361], [-7.147, 10.178, 9.361], [3.848, 4.507, 9.361], [-1.101, 1.672, 9.36], [-1.101, 7.342, 9.36], [-6.598, 7.342, 9.36], [-6.598, 13.013, 9.36], [2.863, 5.959, 7.794], [-2.634, 5.959, 7.794], [-2.634, 11.629, 7.794], [-8.132, 11.629, 7.794], [-0.117, 3.124, 7.794], [-0.117, 8.794, 7.794], [-5.614, 8.794, 7.794], [-5.614, 14.465, 7.794], [2.163, 8.29, 7.878], [-3.335, 8.29, 7.878], [-3.335, 13.961, 7.878], [2.163, 2.62, 7.878], [-4.914, 5.455, 7.878], [-4.914, 11.125, 7.878], [-10.412, 11.125, 7.878], [0.584, 5.455, 7.878], [-1.174, 1.606, 6.255], [-1.174, 7.276, 6.255], [-6.672, 7.276, 6.255], [-6.672, 12.947, 6.255], [-1.578, 4.441, 6.255], [-1.578, 10.112, 6.255], [-7.075, 10.112, 6.255], [3.92, 4.441, 6.255], [-5.401, 5.699, 5.933], [-5.401, 11.37, 5.933], [-10.898, 11.37, 5.933], [0.097, 5.699, 5.933], [2.649, 8.534, 5.933], [-2.848, 8.534, 5.933], [-2.848, 14.205, 5.933], [2.649, 2.864, 5.933], [1.015, 9.614, 5.5], [-4.482, 9.614, 5.5], [-4.482, 15.284, 5.5], [1.015, 3.944, 5.5], [1.73, 6.779, 5.5], [-3.767, 6.779, 5.5], [-3.767, 12.449, 5.5], [-9.265, 12.449, 5.5], [-0.595, 18.902, 22.197], [-4.294, 15.126, 22.095], [-6.818, 15.658, 22.092], [-2.536, 17.078, 22.202], [-5.082, 17.533, 21.782], [-7.623, 18.091, 22.116], [-10.112, 18.664, 22.137], [-3.106, 19.515, 21.716], [-5.748, 20.05, 22.198], [-8.338, 20.483, 21.794], [-10.977, 21.038, 22.093], [-13.803, 21.644, 22.187], [-3.93, 21.897, 22.136], [-6.371, 22.528, 21.772], [-9.244, 22.997, 22.112], [-11.822, 23.397, 21.857], [-3.517, 12.698, 22.074], [-7.558, 24.975, 21.78], [-10.069, 25.442, 22.136], [-1.787, 14.57, 21.8], [0.118, 16.545, 21.691], [0.604, 17.907, 24.024], [-3.028, 14.197, 23.998], [-5.679, 14.713, 24.063], [-1.189, 16.037, 23.91], [-3.917, 16.594, 24.038], [-6.403, 17.174, 24.002], [-9.051, 17.685, 24.071], [-2.037, 18.511, 24.052], [-4.53, 19.002, 23.922], [-7.257, 19.596, 24.02], [-9.769, 20.177, 24.001], [-12.482, 20.651, 23.988], [-2.784, 20.89, 24.01], [-5.434, 21.549, 24.031], [-7.937, 22.005, 23.882], [-10.681, 22.577, 24.018], [-13.232, 23.112, 23.997], [-6.248, 23.943, 23.906], [-8.772, 24.472, 23.995], [-11.527, 24.954, 23.942], [-9.688, 26.878, 24.045], [-3.701, 11.331, 25.99], [-1.869, 13.221, 25.99], [-4.487, 13.761, 25.99], [-0.036, 15.111, 25.99], [-2.654, 15.651, 25.99], [-5.272, 16.191, 25.99], [-7.89, 16.731, 25.99], [-0.822, 17.541, 25.99], [-3.439, 18.081, 25.99], [-6.057, 18.621, 25.99], [-8.675, 19.161, 25.99], [-11.293, 19.701, 25.99], [-1.607, 19.971, 25.99], [-4.225, 20.511, 25.99], [-6.843, 21.051, 25.99], [-9.46, 21.591, 25.99], [-12.078, 22.131, 25.99], [-5.01, 22.941, 25.99], [-7.628, 23.481, 25.99], [-10.246, 24.021, 25.99], [-8.413, 25.911, 25.99], [-0.472, 18.981, 28.046], [-4.138, 15.201, 28.046], [-6.755, 15.741, 28.046], [-2.305, 17.091, 28.046], [-4.923, 17.631, 28.046], [-7.541, 18.171, 28.046], [-10.159, 18.711, 28.046], [-3.09, 19.521, 28.046], [-5.708, 20.061, 28.046], [-8.326, 20.601, 28.046], [-10.944, 21.141, 28.046], [-13.562, 21.681, 28.046], [-3.876, 21.951, 28.046], [-6.494, 22.491, 28.046], [-9.112, 23.031, 28.046], [-11.729, 23.571, 28.046], [-3.352, 12.771, 28.046], [-7.279, 24.921, 28.046], [-9.897, 25.461, 28.046], [-1.52, 14.661, 28.046], [0.313, 16.551, 28.046]]}, "run_times": ["search of a film's placings with PET-MAD (244 atoms): 158 s on 16 vCPUs (Intel Xeon).", "r²SCAN+rVV10 relaxation of a slab (244 atoms): 637 s on 60 vCPUs (AMD EPYC).", "r²SCAN+rVV10 relaxation of a slab, 4 runs (84 to 160 atoms): 75 to 565 s each on 16 vCPUs (AMD EPYC, Intel Xeon).", "r²SCAN+rVV10 levels of a slab (244 atoms): 168 s on 60 vCPUs (AMD EPYC)."]}